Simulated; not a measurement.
{"formula": "RbMnCl3", "space_group": "P6_3/mmc", "property": "effective masses", "method": {"name": "r²SCAN+U+rVV10 without spin–orbit coupling or phonons, as the bare bands' conductivity masses, averaged over each edge's carriers at 300 K", "program": "The DFT code and BoltzTraP2 26.3.1"}, "notes": ["A carrier's mass is the harmonic mean over directions.", "The distance to the next band is the least at one k-point, among the states within 0.1 eV of the edge.", "Spin–orbit coupling splits a degenerate valence top, and can make the holes' density-of-states mass lighter.", "The moments are held in their order, which a real crystal may have lost at 300 K. Another order, even of nearly the same energy, can halve or double a heavy mass.", "Values are capped at 50 mₑ. A heavier mass is only rough, and the interpolation's noise can make it far too light.", "These masses can depend strongly on the U, and with the same U two codes differed by a quarter in one of our tests. Real carriers in such a crystal may hop as small polarons, which are left out.", "The remaining notes are on the crystal's structure and ground state.", "In our tests on five chlorides and bromides, the gap in r²SCAN with a U was up to 1.5 eV too narrow.", "r²SCAN+U+rVV10 can choose the wrong magnetic order, or give one to a crystal that really has none."], "caution": "Some of these results are doubtful; see the notes after them.", "structure": {"cell": {"a": 7.115, "c": 17.742}, "sites": [["Rb", "2b", 0, 0, 0.25], ["Rb", "4f", "1/3", "2/3", 0.086], ["Mn", "2a", 0, 0, 0], ["Mn", "4f", "1/3", "2/3", 0.6614], ["Cl", "6h", 0.5042, 0.0084, 0.25], ["Cl", "12k", 0.1659, 0.3318, 0.5821]], "relaxed_in": "r²SCAN+U+rVV10 (U = 1.7 eV on Mn)", "starting_structure": "a calculated one from the Materials Project"}, "values": {"electron_mass_mₑ": 9.9, "electron_masses_by_direction_mₑ": {"in the ab plane": 6.7, "along c": "over 50"}, "electron_density_of_states_mass_mₑ": 9.1, "effective_density_of_conduction_states_at_300_K_per_cm3": 6.8e+20, "conduction_bottom_at": "Γ", "distance_to_the_next_conduction_band_of_its_spin_eV": 0.0, "hole_mass_mₑ": 6.0, "hole_masses_by_direction_mₑ": {"in the ab plane": 4.3, "along c": 32}, "hole_density_of_states_mass_mₑ": 12, "effective_density_of_valence_states_at_300_K_per_cm3": 1.1e+21, "valence_top_at": "A", "distance_to_the_next_valence_band_of_its_spin_eV": 0.0}, "ground_state": {"method": "r²SCAN+U+rVV10", "program": "dft", "energy_above_hull_meV_per_atom": 0, "magnetic_order": "antiferromagnetic"}, "notes_on_the_results": {"notes": ["The conduction band comes within 0.02 eV of its bottom at A too.", "Electrons, whose edge lies at Γ: 6.74 mₑ in the ab plane and 130 along c, with a harmonic mean of 9.85. Their band comes within 0.02 eV of that edge at A, where the gap counts as direct. Their density-of-states mass, with all bands and valleys, is 9.06 mₑ. At the edge's own wavevector, the next band of its spin lies 0.02 eV higher. Among the states within 0.1 eV of the edge, that vertical distance falls to zero.", "Two bands of one spin meet at the valence top, to within 5 meV.", "HSE06 puts a band edge in another valley, so the masses may differ from these.", "The interpolation failed our checks on a uniform k-mesh of 108 points, so these masses are from one of 256, with any finer points near the band edges."], "on_the_method": {"known_error": "We have no test on magnets or on bands as narrow as its electrons' and holes', whose masses depend strongly on the functional and the U, and whose real carriers often hop as small polarons."}}, "run_times": {"this_property": ["r²SCAN+U+rVV10 single point with band energies, 14 runs (30 atoms, 81 k-points, spin-polarised): from 28 s (bands at 14 k-points) to 2.8 min (bands at 160 k-points) on 16 vCPUs (AMD EPYC), summing to 27 min.", "BoltzTraP2, band interpolation and Boltzmann transport, 2 runs (30 atoms, 36 bands): 10 s (109 irreducible k-points) and 16 s (463 irreducible k-points) on 4 vCPUs (AMD EPYC).", "Together these used 7.3 vCPU-hours."]}}